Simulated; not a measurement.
{"formula": "AgBi(CO3)2", "space_group": "C2/c", "property": "refractive index and optical absorption", "method": {"name": "r²SCAN with spin–orbit coupling, by independent particles, with the shift that would give HSE06's gap without the coupling, and without excitons, local fields or phonons", "program": "dft", "known_error": "In our tests it missed 15 measured gaps of compounds of Tl, Pb or Bi by 0.4 eV on average, mostly too low, and eight refractive indices were 4% too high."}, "notes": ["Each transition is smeared by 0.1 eV, which limits how well an onset is placed.", "Local fields, which are strong in a molecule or a molecular ion, would lower the index most along its bonds, and can halve the birefringence, though they hardly changed a carbonate's.", "The remaining notes are on the crystal's structure and ground state.", "r²SCAN puts Cu's and Ag's filled d levels too high, so such a compound's gap is typically 0.8 to 1.5 eV too narrow, and can close.", "With spin–orbit coupling a gap in r²SCAN is usually too narrow, so it needn't be nearer the real one than the gap without."], "values": {"refractive_index_at_long_wavelengths": 1.91, "electronic_permittivity": 3.63, "refractive_index_at_589_nm": 1.95, "refractive_index_at_589_nm_by_polarisation": {"along b": 1.85, "at 9° from c": 1.96, "nearly perpendicular to the bc plane": 2.04}, "birefringence_at_long_wavelengths": 0.173, "birefringence_at_589_nm": 0.195, "abbe_number": 26, "onset_of_direct_absorption_at_1_per_μm_eV": 4.05, "onset_above_band_gap_eV": 0.17, "onset_of_direct_absorption_at_10_per_μm_eV": 4.19, "direct_absorption_at_589_nm_per_μm": 0, "efficiency_of_an_ideal_solar_cell_0.5_μm_thick_by_direct_absorption_percent": 0.0}, "structure": {"cell": {"a": 10.017, "b": 8.238, "c": 7.559, "beta": 122.5}, "sites": [["Ag", "4e", 0, 0.0605, 0.25], ["Bi", "4e", 0, 0.5843, 0.25], ["C", "8f", 0.2393, 0.3708, 0.289], ["O", "8f", 0.0929, 0.3746, 0.1272], ["O", "8f", 0.1514, 0.1951, 0.7188], ["O", "8f", 0.239, 0.0546, 0.5467]], "relaxed_in": "r²SCAN", "starting_structure": "a calculated one from the Alexandria database"}, "ground_state": {"method": "r²SCAN", "program": "dft", "energy_above_hull_meV_per_atom": 34, "magnetic_order": "none"}, "notes_on_the_results": {"notes": ["Every transition is moved up by 1.19 eV, which without the coupling would make the least direct gap 4.65 eV, as in HSE06. The coupling narrows r²SCAN's least direct gap by 0.60 eV, to 2.85 eV, which the shift makes 4.05 eV. It narrows r²SCAN's band gap by 0.59 eV, and the same change turns the 4.47 eV in HSE06 into 3.88 eV.", "The polarisations' onsets lie close together: their spread, from where one reaches 1 per μm to where all do, is 0.05 eV.", "Up to 11 eV, the mean ε₂, smoothed, has peaks of 1.2 at 4.4 eV, 2.9 at 5.5 eV and 4.2 at 8.4 eV.", "Without the coupling, by the same functional and shift, absorption would reach 1 per μm at 4.72 eV, which is 0.25 eV above its band gap of 4.47 eV; the spread between polarisations would be 0.18 eV; the index at 589 nm would be 1.91; the Abbe number would be 34.8; a film's efficiency would be 0.0%."]}, "run_times": {"this_property": ["r²SCAN single point (20 atoms, 36 k-points): 10 s on 4 vCPUs (AMD EPYC).", "HSE06 single point with band energies (20 atoms, 3×3×3 k-mesh, bands at 8 k-points): 28 s on 16 vCPUs (AMD EPYC).", "r²SCAN+SOC single point with band energies (20 atoms, 36 k-points, with a search for the band edges over many further k-points): 16 s on 16 vCPUs (AMD EPYC).", "r²SCAN+SOC single point with independent-particle optics (20 atoms, 45 k-points, 1,215-point k-mesh for the optics, 116 empty bands): 21 min on 32 vCPUs (AMD EPYC).", "r²SCAN single point with independent-particle optics (20 atoms, 45 k-points, 1,215-point k-mesh for the optics, 58 empty bands): 2.1 min on 16 vCPUs (AMD EPYC).", "r²SCAN single point with independent-particle optics (20 atoms, 75 k-points, 58 empty bands): 6.2 min on 4 vCPUs (AMD EPYC).", "Together these used 12 vCPU-hours."]}}